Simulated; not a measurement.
{"fragment": "SiFN(CH3)2", "formula": "SiC2H6NF", "face": "Mo₅Si₃(110)", "about": "Part of a network of reactions for the thermal atomic layer deposition of Mo5Si3 on itself. The slab was cut from the crystal at rev-vdW-DF2's lattice (a = 9.661, c = 4.905 Å), and is 6.8 Å thick, with its lowest 39% of atoms held and Si outermost. In rev-vdW-DF2 it had the lowest surface energy of 18 endings of 3 low-index faces that aren't polar, each in its smallest cell, at chemical potentials midway between those of the film's equilibria with its two neighbouring solids. In rev-vdW-DF2's tests of this slab with Cl, CO and an adatom, a finer k-mesh than the energies' moved an energy of adsorption by up to 0.01 eV (0.7%), a wider cell (where the site was the same) by 0.010 eV (0.5%), and more held layers by 0.11 eV (5.8%), where the percentages are of those energies' mean size.", "method": "Plane-wave PAW DFT. rev-vdW-DF2 made the structures and vibrations, from starts that learned potentials proposed, and r²SCAN+rVV10, optB88-vdW and RPBE are single points on those structures. optB88-vdW is close kin to rev-vdW-DF2, so their agreement shows little, and RPBE has no dispersion, so it binds large fragments too weakly. A star marks what is adsorbed. Each fragment is alone in its cell on a clean face, where a film that grows is crowded and rough. Energies are electronic, with no zero-point energy unless they say so. The slab is Mo30Si24, with its lowest 21 atoms held, in a cell of 1.01 nm² by 25 Å, with a dipole correction. Its k-mesh is 2×2 shifted for structures and 3×3 for energies, which are extrapolated from a Gaussian smearing of 0.2 eV. Each energy had a search for lower electronic states. rev-vdW-DF2's also tested for a magnet, and the other methods have spin only where it found one. Free molecules and solids were relaxed in rev-vdW-DF2 too, in cells and meshes of their own, and each method has one cutoff for them and the slab. Atoms count as bonded within 1.22 times the sum of their covalent radii plus 0.1 Å, and hollows of different stacking aren't told apart. Wavenumbers are with the slab held still, so by the reduced mass the stretch of a bond to one of its atoms is too low, by up to about half where that atom is much the lighter.", "search": "The learned potential PET-MAD relaxed 112 starts, which were made by docking it at random sites. It then tried 96 changes to the lowest. Another learned potential relaxed 144 more starts. DFT relaxed 5 of the proposed structures.", "known_errors": ["Against 9 binding energies of H, O and small molecules on Ru, Rh and Ir, derived from measurements, the mean absolute error was 0.33 eV (29% of the mean size) in rev-vdW-DF2, 0.49 (43%) in r²SCAN+rVV10, 0.33 (29%) in optB88-vdW and 0.29 (25%) in RPBE. In rev-vdW-DF2, all of them were too strong. RPBE's error is mostly that of NH₃ and two alkanes, which it binds too weakly or not at all. In rev-vdW-DF2, 7 differences between them of over 0.2 eV (0.61 on average) were 25% off, and 100% had the right sign. So rev-vdW-DF2 missed our pass mark (0.2 eV and 25%, with differences under 50% off and 85% right in sign). Trends between faces are barely tested. No measured case had a halogen, a precursor or a large ligand, or was on Mo or a compound.", "A random 75 early fragments were searched again, about three times as hard and from another seed. In rev-vdW-DF2 that found a state over 0.1 eV lower (3% of a mean formation energy) in 6 of them, by at most 0.8 eV. The larger ones among them had had about 50 to 65 starts on PET-MAD, where later ones have 112."], "first_starts_that_became_something_else_on_PET-MAD": {"SiN(CH3)2* + F*": 5}, "formation_energy_eV": {"reaction": "2 CH4(g) + NH3(g) + SiH4(g) + HF(g) → SiFN(CH3)2* + 5 H2(g)", "rev-vdW-DF2": -0.89, "r²SCAN+rVV10": -0.74, "optB88-vdW": -0.98, "RPBE": 0.54, "range": "1.52 eV, 193% of their mean size (0.24 eV without RPBE)", "signs": "differ, but only by RPBE's"}, "in_rev-vdW-DF2": {"bonded": "Si to 2 Mo", "bonds_to_the_slab_Å": {"Si10–Mo(s)": [2.47, 2.66]}, "own_bonds_Å": {"C1–N5": 1.45, "N5–C6": 1.46, "N5–Si10": 1.72, "Si10–F11": 1.63}, "bader_charge_e": -0.04, "bader_charges_e": {"C1": 0.34, "N5": -1.43, "C6": 0.34, "Si10": 1.51, "F11": -0.88}, "work_function_eV": {"clean": 4.92, "with_it": 4.48}, "d_band_centre_of_the_bonded_atoms_when_clean_eV": -0.32, "largest_move_of_a_slab_atom_Å": 0.19, "wavenumbers_cm-1": "37 39 72 90 123 160 177 195 210 258 288 347 412 663 776 968 1047 1072 1117 1162 1261 1388 1412 1415 1436 1439 1460 2870 2877 2931 2942 2996 3049", "poses_and_their_eV_above_it_on_the_structures_mesh": [["Si to 2 Mo", 0.0], ["N to 1 Si; Si to 1 Mo and 2 Si", 0.12], ["N to 1 Mo; Si to 2 Mo and 1 Si", 0.21]], "structure_Å": "C1 0.00 0.00 2.49; H2 0.67 0.40 1.72; H3 -0.19 -1.07 2.27; H4 0.53 0.06 3.46; N5 -1.23 0.77 2.56; C6 -2.10 0.36 3.66; H7 -2.41 -0.70 3.53; H8 -3.00 0.99 3.69; H9 -1.57 0.45 4.62; Si10 -1.79 1.74 1.25; F11 -2.95 2.62 2.00; Mo(s) -0.73 2.51 -0.83; Mo(s) -2.63 0.47 -0.93"}, "run_times": ["a search for a fragment's poses with the learned potential PET-MAD (65 atoms): 963 s on 16 vCPUs (Intel Xeon).", "relaxations with a learned potential, and not DFT (65 atoms): 38 s on one shared H100.", "rev-vdW-DF2 relaxation of a slab, 6 runs (54 to 65 atoms): 20 to 620 s each on 16 vCPUs (AMD EPYC, Intel Xeon).", "rev-vdW-DF2 single point on a slab, with a search for lower electronic states, 3 runs (54 to 65 atoms): 17 to 321 s each on 16 vCPUs (AMD EPYC, Intel Xeon).", "r²SCAN+rVV10 single point on a slab, with a search for lower electronic states, 2 runs (54 to 65 atoms): 51 to 121 s each on 16 vCPUs (AMD EPYC).", "optB88-vdW single point on a slab, with a search for lower electronic states, 2 runs (54 to 65 atoms): 41 to 74 s each on 16 vCPUs (Intel Xeon).", "RPBE single point on a slab, with a search for lower electronic states, 2 runs (54 to 65 atoms): 29 to 41 s each on 16 vCPUs (AMD EPYC, Intel Xeon).", "rev-vdW-DF2 force constants of an adsorbate by finite differences in the DFT code, 2 runs (65 atoms): 565 to 869 s each on 16 vCPUs (AMD EPYC, Intel Xeon)."]}